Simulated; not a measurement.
{"reaction": "Ru(MeCp)(dmpd) + NH3 → Ru(dmpd)(NH2) + MeCpH", "what": "Exchange of MeCp in (2,4-dimethylpentadienyl)(methylcyclopentadienyl)ruthenium with NH3, in the gas", "ligands": {"MeCp": "methylcyclopentadienyl", "dmpd": "2,4-dimethylpentadienyl", "NH2": "amido"}, "about": "Each species is calculated as one uncharged molecule in vacuum, in its lowest form found, whatever its form in a real solid, liquid or vapour. Molecules are chosen to fill series, and some have never been made.", "series": ["Exchange of X in Ru(dmpd)X with NH3, in the gas"], "method": {"program": "The DFT code, in Gaussian basis sets, with all electrons and scalar relativity (X2C).", "structures": "Shapes, conformers and spins were searched with the learned potential OrbMol-v2. The lowest few of each spin were then relaxed in PBE0-D3(BJ), which also gave the harmonic vibrations. That used x2c-TZVPPall on C and H, and the energies' basis on other atoms.", "energies": "Single points on those structures, each with a search for lower electronic states, in x2c-TZVPPall (quadruple zeta from K on) with added diffuse functions, and with no counterpoise correction. Open shells are unrestricted, and so is a singlet where that lowers it. Each species has the spin that is lowest in ωB97M-V, which is the main method. ωB97M(2) is a double hybrid. Its second-order term can fail badly for a partly filled d shell, above all in the first row.", "CCSD(T)": "On restricted Hartree–Fock orbitals, in x2c-TZVPPall, plus MP2's change on going to x2c-QZVPPall with added diffuse functions. Hf to Hg instead have cc-pwCVTZ-PP and cc-pwCVQZ-PP, with core potentials. The valence is correlated, with any shells just under it, and the rest is frozen. It isn't extrapolated to a complete basis.", "thermal_terms": "An ideal gas at 1 bar, of rigid rotors with PBE0-D3(BJ)'s unscaled harmonic vibrations. The entropy of modes under about 100 cm⁻¹ is damped by Grimme's formula. Only one conformer counts, so entropies and free energies of floppy molecules are rough. All the methods share these terms, and the spin–orbit shift.", "charges_and_bond_orders": "Intrinsic charges and spin populations come from the DFT code's own form of intrinsic atomic orbitals, and bond orders are Wiberg–Mayer indices in similar orbitals.", "spin_orbit_coupling": "Its shift is that of self-consistent two-component PBE0, in a triple-zeta basis with spin–orbit core potentials on heavy atoms. A light degenerate radical has its first-order lowering instead, and a free F, Cl or Br atom has its hydride's shift plus that lowering (an atom's from the DFT code's built-in PBE atom)."}, "check_against_measurements": "This reaction counts as unchecked, as the check had too few cases like it. On 30 measured exchange enthalpies (nearly all the mean, per ligand, of replacing all of a centre's halides, methyls or hydrides with HF or water), ωB97M-V is off by a mean of 5 kJ/mol (11%), and passes the marks that were set beforehand.", "check_of_the_search": "Of 139 random reactions that were searched again, with 2.5 times the effort and other random starts, 0 of 263 species and 2 of 32 saddles came out over 4 kJ/mol lower. The largest fall in a barrier was 41 kJ/mol (13%). The reaction enthalpies moved by a mean of 0.1 kJ/mol (0.04%). That leaves out 1 whose repeat hadn't ended.", "products_less_reactants": {"enthalpy_at_298_K_kJ_per_mol": {"ωB97M-V": 246.6, "PBE0-D3(BJ)": 233.9, "r²SCAN-D4": 221.6, "ωB97M(2)": 270.2, "CCSD(T)": 251.0}, "agreement": "The 5 values agree on its sign. They span 49 kJ/mol, or 20% of ωB97M-V's.", "its_parts_kJ_per_mol": {"ωB97M-V electronic energy": 251.5, "spin–orbit shift": -0.2, "PBE0-D3(BJ) zero-point energy": -2.7, "heating to 298 K": -1.9}, "PBE0-D3(BJ)_entropy_at_298_K_J_per_mol_K": 46, "ωB97M-V_Gibbs_energy_at_1_bar_kJ_per_mol": {"298 K": 233, "500 K": 223, "700 K": 214}, "D3(BJ)_dispersion's_part_of_PBE0's_value_kJ_per_mol": 19.7}, "barrier": {"path": "One step, in the reactant's spin, in which one molecule of the co-reactant binds to the centre, and passes a hydrogen to the leaving ligand's donor atom. No other mechanism was searched, and one may be faster. Any complex of the two reactants isn't calculated here. Where a Lewis acid meets a base such as NH3 or H2O, the barrier from their complex can be higher by 100 kJ/mol or more.", "search": "It's the lowest found in 24 tries with the learned potential OrbMol-v2, refined in PBE0-D3(BJ). Only the potential's own saddle, which lies close by, was followed downhill to both sides.", "check_against_measurements": "This kind of step is unchecked, as the check had no such case. A check on 9 measured activation energies (of β-hydride elimination from alkyls of B, Al and Ga, and of the decay of SiH4, Si2H6 and GeH4) missed its marks, as only 5 gave a saddle in PBE0. With ωB97M-V added for such saddles, 9 of the same cases give one, and ωB97M-V is off by a mean of 10 kJ/mol (6.3%), and most on Si2H6, whose saddle lies under its products. Its changes between like molecules are 83% off, and too few are clear for a verdict.", "notes": ["In enthalpy the saddle lies below the separate products, so parting those takes more than this barrier."], "from_the_separate_reactants_to_the_saddle_without_tunnelling": {"enthalpy_at_298_K_kJ_per_mol": {"ωB97M-V": 207.0, "PBE0-D3(BJ)": 180.2, "r²SCAN-D4": 155.8, "ωB97M(2)": 202.5, "CCSD(T)": 196.9}, "agreement": "The 5 values agree on its sign. They span 51 kJ/mol, or 25% of ωB97M-V's.", "its_parts_kJ_per_mol": {"ωB97M-V electronic energy": 217.1, "spin–orbit shift": -0.2, "PBE0-D3(BJ) zero-point energy": -5.2, "heating to 298 K": -4.7}, "PBE0-D3(BJ)_entropy_at_298_K_J_per_mol_K": -163, "ωB97M-V_Gibbs_energy_at_1_bar_kJ_per_mol": {"298 K": 256, "500 K": 289, "700 K": 322}, "D3(BJ)_dispersion's_part_of_PBE0's_value_kJ_per_mol": -16.7}, "saddle_in_PBE0-D3(BJ)": {"imaginary_wavenumber_cm⁻¹": 936, "breaking": [{"bond": "N–H", "length_Å": 1.455, "order": 0.32}, {"bond": "Ru–C", "length_Å": 2.982, "order": 0.03}], "forming": [{"bond": "C–H", "length_Å": 1.258, "order": 0.55}, {"bond": "Ru–N", "length_Å": 2.056, "order": 0.58}], "moving_hydrogen's_intrinsic_charge_e": 0.23, "centre's_intrinsic_charge_e": 0.76, "atoms_Å": "Ru 0.000 0.000 0.000; C -0.324 -2.961 -0.129; C -0.146 -2.042 -1.285; C -1.020 -2.098 -2.491; C 1.127 -1.450 -1.195; C 1.716 -1.873 0.050; C 0.890 -2.805 0.635; H -0.754 -3.949 -0.285; H -0.724 -1.363 -3.239; H -0.972 -3.086 -2.961; H -2.069 -1.919 -2.240; H 1.656 -0.952 -1.995; H 2.676 -1.551 0.428; H 1.083 -3.290 1.583; C -1.170 1.460 -0.906; C 0.151 1.547 -1.456; C 0.366 1.413 -2.933; C 1.294 1.671 -0.625; C 1.297 1.528 0.786; C 2.609 1.280 1.470; C 0.084 1.492 1.530; H -1.924 1.119 -1.613; H -1.550 2.211 -0.224; H 1.353 1.022 -3.184; H 0.268 2.397 -3.401; H -0.392 0.769 -3.379; H 2.259 1.614 -1.120; H 2.485 0.570 2.288; H 3.368 0.896 0.786; H 2.980 2.214 1.901; H 0.191 1.167 2.562; H -0.680 2.246 1.395; N -1.582 -0.961 0.894; H -1.129 -2.309 0.586; H -2.426 -0.874 0.339; H -1.814 -0.612 1.816"}}, "rates": {"method": "Transition-state theory for this one path, with no tunnelling or recrossing, for a free precursor molecule in 100 Pa of the co-reactant. It's capped where the step or its reverse would outrun the collisions of hard spheres 5 Å across. Where the two bind by over about 90 kJ/mol, most of the precursor can be held as their complex, and reacts more slowly than this. It's the forward rate alone, in the high-pressure limit, so a small molecule at a reactor's pressure can be far slower, and a surface far faster. The rates aren't checked against measurements, and an error of 10 kJ/mol changes one 8-fold at 300 °C. The methods share their entropies, whose error can be tenfold too, and isn't in the spread.", "200 °C": {"log10_of_the_rate_per_s": {"ωB97M-V": -21.4, "PBE0-D3(BJ)": -18.5, "r²SCAN-D4": -15.8, "ωB97M(2)": -20.9, "CCSD(T)": -20.3}, "spread_across_methods_in_powers_of_ten": 5.6, "in_ωB97M-V": {"set_by": "the saddle", "ΔH_kJ_per_mol": 207, "log10_of_the_prefactor_of_exp(−ΔH/RT)_per_s": 1.4}}, "300 °C": {"log10_of_the_rate_per_s": {"ωB97M-V": -17.4, "PBE0-D3(BJ)": -15.0, "r²SCAN-D4": -12.7, "ωB97M(2)": -17.0, "CCSD(T)": -16.5}, "spread_across_methods_in_powers_of_ten": 4.7, "in_ωB97M-V": {"set_by": "the saddle", "ΔH_kJ_per_mol": 208, "log10_of_the_prefactor_of_exp(−ΔH/RT)_per_s": 1.6}}, "400 °C": {"log10_of_the_rate_per_s": {"ωB97M-V": -14.5, "PBE0-D3(BJ)": -12.4, "r²SCAN-D4": -10.6, "ωB97M(2)": -14.2, "CCSD(T)": -13.7}, "spread_across_methods_in_powers_of_ten": 4.0, "in_ωB97M-V": {"set_by": "the saddle", "ΔH_kJ_per_mol": 209, "log10_of_the_prefactor_of_exp(−ΔH/RT)_per_s": 1.7}}}, "species": [{"species": "Ru(MeCp)(dmpd)", "name": "(2,4-dimethylpentadienyl)(methylcyclopentadienyl)ruthenium", "formula": "C13H18Ru", "spin": "singlet", "spins_tried": ["singlet", "triplet", "quintet"], "starts_relaxed": {"by the learned potential": 46, "by DFT, until clearly higher": 8}, "in_PBE0-D3(BJ)": {"bonds_to_the_centre": [{"ligand": "MeCp", "count": 1, "binds": "by 5 of its 5 possible donor atoms", "distances_Å": {"Ru–C": [2.165, 2.178, 2.202, 2.228, 2.233]}, "sum_of_those_bonds'_orders": 1.51, "ligand's_intrinsic_charge_e": -0.29}, {"ligand": "dmpd", "count": 1, "binds": "by 5 of its 5 possible donor atoms", "distances_Å": {"Ru–C": [2.147, 2.148, 2.153, 2.153, 2.172]}, "sum_of_those_bonds'_orders": 2.09, "ligand's_intrinsic_charge_e": -0.37}], "angles_degrees": {"MeCp–Ru–dmpd": [174]}, "centre's_charge_e": {"intrinsic": 0.66, "Bader": 0.68}, "dipole_moment_D": 1.22, "highest_filled_level_eV": -5.68, "orbital_gap_eV": 5.47, "zero_point_energy_kJ_per_mol": 718.9, "entropy_at_298_K_J_per_mol_K": 494, "strongest_harmonic_infrared_bands_[cm⁻¹,km/mol]": [[824, 33], [3039, 71], [3047, 33], [3107, 35], [3131, 86]], "atoms_Å": "Ru 0.000 0.000 0.000; C -1.051 -1.895 -0.540; C 0.285 -1.929 -1.022; C 0.705 -2.120 -2.438; C 1.154 -1.828 0.109; C 0.338 -1.732 1.277; C -1.021 -1.776 0.874; H -1.938 -1.945 -1.155; H 1.666 -1.642 -2.629; H 0.806 -3.183 -2.669; H -0.027 -1.699 -3.128; H 2.231 -1.866 0.081; H 0.696 -1.647 2.292; H -1.879 -1.722 1.526; C 0.966 1.517 1.184; C -0.441 1.739 1.180; C -1.222 1.721 2.461; C -1.164 1.834 -0.042; C -0.654 1.547 -1.339; C -1.640 1.351 -2.455; C 0.733 1.304 -1.548; H 1.380 1.228 2.146; H 1.638 2.131 0.603; H -2.249 1.382 2.312; H -1.254 2.724 2.897; H -0.744 1.066 3.190; H -2.244 1.900 0.044; H -1.278 0.597 -3.155; H -2.620 1.042 -2.088; H -1.764 2.282 -3.016; H 0.979 0.866 -2.512; H 1.489 1.987 -1.190"}}, {"species": "NH3", "name": "ammonia", "formula": "H3N", "smiles": "N", "spin": "singlet"}, {"species": "Ru(dmpd)(NH2)", "name": "amido(2,4-dimethylpentadienyl)ruthenium", "formula": "C7H13NRu", "spin": "singlet", "spins_tried": ["singlet", "triplet", "quintet"], "starts_relaxed": {"by the learned potential": 46, "by DFT, until clearly higher": 4}, "in_PBE0-D3(BJ)": {"bonds_to_the_centre": [{"ligand": "dmpd", "count": 1, "binds": "by 5 of its 5 possible donor atoms", "distances_Å": {"Ru–C": [2.053, 2.053, 2.136, 2.136, 2.211]}, "sum_of_those_bonds'_orders": 2.58, "ligand's_intrinsic_charge_e": -0.3}, {"ligand": "NH2", "count": 1, "distances_Å": {"Ru–N": 1.893}, "bond_order": 0.92, "relaxed_force_constant_N_per_m": 342, "ligand's_intrinsic_charge_e": -0.34}], "angles_degrees": {"N–Ru–dmpd": [154]}, "centre's_charge_e": {"intrinsic": 0.64, "Bader": 0.79}, "dipole_moment_D": 1.16, "highest_filled_level_eV": -5.51, "orbital_gap_eV": 4.61, "zero_point_energy_kJ_per_mol": 490.1, "entropy_at_298_K_J_per_mol_K": 420, "strongest_harmonic_infrared_bands_[cm⁻¹,km/mol]": [[408, 84], [639, 102], [3038, 67], [3106, 75], [3130, 32]], "atoms_Å": "Ru 0.000 0.000 0.000; C -1.753 0.222 -1.045; C -1.075 1.488 -1.093; C -1.722 2.721 -0.531; C 0.269 1.574 -1.528; C 1.161 0.493 -1.725; C 2.634 0.782 -1.761; C 0.684 -0.863 -1.733; H -2.677 0.224 -0.470; H -1.803 -0.428 -1.912; H -0.988 3.444 -0.173; H -2.334 3.209 -1.295; H -2.386 2.464 0.296; H 0.739 2.544 -1.393; H 2.982 0.843 -2.797; H 2.882 1.723 -1.266; H 3.196 -0.020 -1.280; H 1.462 -1.618 -1.637; H -0.123 -1.176 -2.386; N -0.229 -1.340 1.318; H -0.653 -2.256 1.277; H 0.116 -1.165 2.256"}}, {"species": "MeCpH", "name": "1-methylcyclopentadiene", "formula": "C6H8", "smiles": "CC1=CC=CC1", "spin": "singlet"}], "run_times": ["search over shapes, conformers and spins, with the learned potential OrbMol-v2, 4 runs (4 to 32 atoms): 11 to 265 s each on 4 vCPUs (AMD EPYC).", "PBE0-D3(BJ) relaxations and vibrations, in the DFT code (32 atoms): 1,145 s on 16 vCPUs (AMD EPYC).", "single points in four functionals, with PBE0's charges and bond orders, in the DFT code, 2 runs (32 to 36 atoms): 287 to 729 s each on 16 vCPUs (AMD EPYC).", "PBE0-D3(BJ) relaxations and vibrations, in the DFT code, 2 runs (4 to 14 atoms): 7 to 38 s each on 4 vCPUs (AMD EPYC).", "single points in four functionals, with PBE0's charges and bond orders, in the DFT code, 2 runs (4 to 14 atoms): 15 to 54 s each on 4 vCPUs (AMD EPYC).", "PBE0-D3(BJ) relaxations and vibrations, in the DFT code (22 atoms): 669 s on 8 vCPUs (AMD EPYC).", "single points in four functionals, with PBE0's charges and bond orders, in the DFT code (22 atoms): 760 s on 8 vCPUs (AMD EPYC).", "PBE0 single points without and with spin–orbit coupling, in the DFT code, 2 runs (32 to 36 atoms): 49 to 59 s each on 16 vCPUs (AMD EPYC).", "CCSD(T) in a triple-zeta basis, and MP2 in a quadruple-zeta one, in the DFT code, 2 runs (32 to 36 atoms): 120 to 207 s each on one H200.", "PBE0 single points without and with spin–orbit coupling, in the DFT code, 2 runs (4 to 14 atoms): 3 to 6 s each on 4 vCPUs (AMD EPYC).", "CCSD(T) in a triple-zeta basis, and MP2 in a quadruple-zeta one, in the DFT code (4 atoms): 3 s on 4 vCPUs (AMD EPYC).", "PBE0 single points without and with spin–orbit coupling, in the DFT code (22 atoms): 26 s on 8 vCPUs (AMD EPYC).", "CCSD(T) in a triple-zeta basis, and MP2 in a quadruple-zeta one, in the DFT code (22 atoms): 620 s on 32 vCPUs (AMD EPYC).", "CCSD(T) in a triple-zeta basis, and MP2 in a quadruple-zeta one, in the DFT code (14 atoms): 27 s on 16 vCPUs (AMD EPYC).", "search for the saddle point, with the learned potential OrbMol-v2 (36 atoms): 1,351 s on 4 vCPUs (AMD EPYC).", "PBE0-D3(BJ) saddle search and vibrations, in the DFT code (36 atoms): 324 s on 16 vCPUs (AMD EPYC)."]}